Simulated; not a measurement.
{"formula": "MgZr6Te2", "space_group": "P-62m", "property": "relaxed structure and formation energy", "method": {"name": "r²SCAN", "program": "dft", "known_error": "On compounds other than oxides and halides in our tests, it missed measured formation enthalpies by 0.06 eV per atom and volumes by 1.6% on average. Its competing phases and elements may have used any of our builds. Put on one zero, their energies agreed within 0.13 meV per atom in nine of ten, but about one magnetic run in fifty ended in another state."}, "notes": ["A learned potential took the relaxation's first steps, and DFT finished it. No distortion of lower symmetry was looked for, except any that an order of spins or orbitals brings, so the crystal may be unstable against one.", "The values with spin–orbit coupling rest on a further run, with no atom moved. All the others leave it out.", "The hull is built from a list of measured and predicted phases of these elements, in the same method. Most of those were relaxed by a learned potential and then loosely by DFT, which in a few left the potential's cell as it was.", "In our tests the cohesive energies of 22 transition metals missed by 0.4 eV per atom on average, and a compound carries its elements' errors in proportion.", "The states at the Fermi level are averaged over about 0.1 eV.", "A label such as Zr1 counts that element's sites, in the structure's order.", "The formation energy is relative to hcp Mg, ω-Zr (lower in r²SCAN than its usual form) and trigonal Te.", "Our list of phases has no other structure of this formula, so none was compared."], "values": {"formation_energy_eV_per_atom": -0.426, "energy_above_hull_meV_per_atom": 87, "cohesive_energy_eV_per_atom": 4.91, "band_gap_eV": 0.0, "states_at_fermi_level_per_eV_per_atom": 0.41, "unenhanced_sommerfeld_coefficient_mJ_per_K2_per_mol_of_atoms": 0.96, "density_g_per_cm3": 6.75, "volume_Å3_per_atom": 22.59, "magnetic_order": "none", "formation_energy_with_spin_orbit_eV_per_atom": -0.422, "band_gap_with_spin_orbit_eV": 0.0, "states_at_fermi_level_with_spin_orbit_per_eV_per_atom": 0.41, "dimensions_of_bonding": 3, "is_polar": false, "nearest_neighbours_Å": {"Mg–Zr": 2.76, "Zr–Te": 2.93}, "neighbours": {"Mg": "9 Zr (6 at 2.76 and 3 at 3.17 Å) [tricapped trigonal prism]", "Zr1": "4 Te at 3.05 Å, 1 Mg at 3.17 Å and 6 Zr (2 at 3.26 and 4 at 3.41 Å)", "Zr2": "2 Mg at 2.76 Å, 2 Te at 2.93 Å and 8 Zr (2 at 3.26, 2 at 3.31 and 4 at 3.41 Å)", "Te": "9 Zr (3 at 2.93 and 6 at 3.05 Å)"}, "shortest_distances_of_other_pairs_Å": {"Mg–Mg": 4.0}, "lowest_mixture_of_other_formulas": [{"formula": "Zr3Te", "space_group": "I-4", "share_of_atoms": 0.889, "formation_energy_eV_per_atom": -0.577, "structure_is_from": "the Materials Project"}, {"formula": "Mg", "share_of_atoms": 0.111}], "energy_above_that_mixture_meV_per_atom": 87}, "structure": {"cell": {"a": 7.665, "c": 3.996}, "sites": [["Mg", "1a", 0, 0, 0], ["Zr", "3f", 0.4141, 0, 0], ["Zr", "3g", 0.7509, 0, 0.5], ["Te", "2d", "1/3", "2/3", 0.5]], "relaxed_in": "r²SCAN", "before_relaxation": {"source": "a calculated one from the Alexandria database", "space_group": "P-62m", "cell": {"a": 7.694, "c": 3.984}, "sites": [["Mg", "1a", 0, 0, 0], ["Zr", "3f", 0.4141, 0, 0], ["Zr", "3g", 0.7501, 0, 0.5], ["Te", "2d", "1/3", "2/3", 0.5]]}}, "notes_on_the_results": {"notes": ["Through its 4 Te, Zr1 shares edges with 8 Zr, and corners with 16 Zr (Zr–Te–Zr 70 to 139°). Through its 2 Te, Zr2 shares edges with 2 Zr, and corners with 12 Zr (Zr–Te–Zr 70 to 139°). That count leaves out Mg.", "No lower state came from starting with parallel spins."]}, "run_times": {"relaxation_and_ground_state": ["The learned potential PET-MAD, first guess at the structure, which DFT may not use (9 atoms): 15 s on 4 vCPUs (AMD EPYC).", "r²SCAN single point, 5 runs (9 atoms): from 14 s (225 k-points, light settings) to 35 s (637 k-points) on 4 vCPUs (Intel Xeon), summing to 2.2 min.", "r²SCAN relaxation (9 atoms, 250 k-points, 6 steps): 45 s on 4 vCPUs (Intel Xeon).", "r²SCAN single point with band energies (9 atoms, 250 k-points, bands at 128 k-points): 17 s on 16 vCPUs (Intel Xeon).", "r²SCAN single point with density of states (9 atoms, 128 k-points, 1,024-point k-mesh for the density of states): 26 s on 4 vCPUs (Intel Xeon).", "r²SCAN+SOC single point with density of states (9 atoms, 128 k-points, 1,024-point k-mesh for the density of states): 41 s on 16 vCPUs (Intel Xeon).", "Together these used 30 vCPU-minutes."]}}